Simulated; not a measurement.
{"formula": "InN", "space_group": "P6_3mc", "property": "Raman spectrum", "method": {"name": "harmonic modes at Γ, from force constants, Born charges and Raman tensors by perturbation theory in r²SCAN, with Placzek's formula for a powder's areas at 532 nm and 300 K, off resonance", "program": "The DFT code, with our own scripts for the modes, their symmetries and their areas", "known_error": "In our tests on 40 insulators, half of 110 measured Raman lines were met within 1.4%, and nine in ten within 7%."}, "notes": ["Strongest means of largest area. Widths aren't calculated, and a narrow line may stand taller.", "Polar modes are given at their transverse frequencies, with only the Raman area that is scattered near those. Their longitudinal and oblique waves scatter at other frequencies, and are left out of the lines, the total and the shares.", "The k-points can move a metal's low modes far: in our tests a denser mesh raised one by half in one metal, and made a large imaginary one real in another."], "caution": "Some of these results are doubtful; see the notes after them.", "values": {"lines_allowed_by_symmetry": 4, "strongest_line_cm-1": null, "strongest_line_percent_of_area": null, "strongest_line_efficiency_1e-9_per_cm_per_sr": null, "total_efficiency_1e-9_per_cm_per_sr": null, "lines": [{"frequency_cm-1": 87, "symmetry": "E2", "area_percent_of_strongest": null, "kinetic_energy_and_motion": "In 92%"}, {"frequency_cm-1": 442, "symmetry": "A1", "area_percent_of_strongest": null, "kinetic_energy_and_motion": "N 89%; stretches In–N"}, {"frequency_cm-1": 469, "symmetry": "E1", "area_percent_of_strongest": null, "kinetic_energy_and_motion": "N 89%; stretches In–N"}, {"frequency_cm-1": 485, "symmetry": "E2", "area_percent_of_strongest": null, "kinetic_energy_and_motion": "N 92%; stretches In–N"}], "optical_modes_by_where_symmetry_allows_them": {"Raman": "2E2", "Raman and infrared": "A1 + E1", "neither Raman nor infrared": "2B1"}, "mean_electronic_permittivity": null}, "structure": {"cell": {"a": 3.548, "c": 5.722}, "sites": [["In", "2b", "1/3", "2/3", 0], ["N", "2b", "1/3", "2/3", 0.3794]], "relaxed_in": "r²SCAN", "starting_structure": "a measured one from the Crystallography Open Database"}, "ground_state": {"method": "r²SCAN", "program": "dft", "energy_above_hull_meV_per_atom": 0, "magnetic_order": "none"}, "notes_on_the_results": {"notes": ["In r²SCAN the crystal has almost no gap, so any laser would be in resonance.", "In r²SCAN the gap is only 0.07 eV, which is too small for us to rely on the response to a field.", "In r²SCAN the least direct gap is only 0.07 eV, which is too small for us to rely on a response of third order. So the lines' areas, the permittivity and any longitudinal frequency are unsettled, and nothing that rests on them counts as a value.", "This crystal's measured lines, matched by symmetry and order, are as quoted by López-Apreza et al. (arXiv:0811.0380).", "By the unsettled areas, the line of largest area, at 485 cm⁻¹ and of symmetry E2, has an efficiency of 69515 × 10⁻⁹ per cm and steradian, and 42% of the area of all the transverse lines. Together, they have 166294 in the same unit.", "The Raman tensors hadn't quite settled with the k-points and the real-space grids. The DFT code bounds their error by 18% of the largest entry, and a strength goes as their square.", "With a least direct gap of only 0.07 eV in r²SCAN, the Raman strengths are rough, and in our test a gap of 1.2 eV gave ZnO the wrong strongest line. They grow fast as a gap narrows, so any error in the gap shows in them, and a laser of 2.33 eV that is near the real gap, or above it, gives other strengths, by resonance.", "A separate calculation of its harmonic spectrum, by frozen waves, found no imaginary mode at its own wavevectors.", "The remaining notes are on the crystal's structure and ground state.", "In r²SCAN, a gap as narrow as this crystal's is often half the real one, or less."]}, "run_times": {"this_property": ["r²SCAN DFPT Γ-point phonons with their ground state (4 atoms, 4,332 k-points): 1.8 min on 16 vCPUs (Intel Xeon).", "r²SCAN DFPT Γ-point phonons, permittivity and Born charges with their ground state (4 atoms, 847 k-points, 4,800-point k-mesh for the field's response in a reduced basis): 77 s on 16 vCPUs (Intel Xeon).", "r²SCAN DFPT Raman tensors and χ⁽²⁾ with their ground state, 2 runs (4 atoms, 3,240-point k-mesh for the field's response in a reduced basis): 3.9 min (486 k-points) and 7.5 min (196 k-points) on 16 vCPUs.", "Together these used 3.9 vCPU-hours."]}}